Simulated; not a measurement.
{"material": "amorphous Ti₅₄Hf₄₆ oxide", "family": "amorphous high-κ oxides", "design": {"base": "Hf", "second": "Ti", "second_percent": 54, "third": null, "third_percent": 0, "fourth": null, "fourth_percent": 0, "nitrogen": 0}, "nominal_atomic_percent": {"Hf": 15.33, "O": 66.67, "Ti": 18.0}, "method": "One cell of this glass, which learned potentials quenched from the melt and DFT then relaxed. One cell's values scatter about the glass's. Springs kept the hot anions from pairing. So fast a quench leaves more disorder than a real glass has, and the composition may really crystallise or unmix. VASP then calculated the cells in r²SCAN+rVV10 at one k-point, without spin. A cell counts as relaxed if no force is over 0.15 eV/Å. A learned potential proposes how the ions follow a strain or a field, and directions in which it slides are pinned. That can leave one cell's modulus a fifth too high. The moduli are Voigt's averages, an upper bound. Neighbours are counted within 1.32 times the cation's usual distance to its three nearest anions, and their means are over the cations. The mean bond length averages each kind of bond's median. The formation energy is from the elements' crystals and molecules, whose runs had their own cutoff and k-meshes, with no correction. The electrons' responses are plain r²SCAN's. The spectrum is of independent electrons on a finer mesh, with the empty bands raised by HSE06's shift. Tauc's line is fitted where α is 30,000 to 200,000 per cm, and no gap is given where it ends well below the cells' lowest transitions. The index is at 633 nm, from ε∞ in a finite field, with that spectrum's dispersion.", "check_against_measurements": {"summary": "Against measurements on dense films and bulk glasses of oxides and oxynitrides, this method's mean error, and its root-mean-square error in a change, were: density 1% low and 5% (45 cases); Young's modulus 18% low and 21% (29 cases); index 1% high and 3% (34 cases); dielectric constant κ 3% low and 37% (76 cases); Tauc gap 13% low and 23% (31 cases, and 1 with no value). Over amorphous materials of all sorts, they were 1% high and 2% for 50 bond lengths, and 1% high and 13% for 53 coordination numbers. No formation energy or thermal conductivity was compared.", "properties": {"density": {"bar": "met", "least_change_taken_as_resolved": "12%"}, "Young's modulus": {"bar": "missed, with an error in a change of 21% (23% among films), against a bar of 11% and 64% for predicting no change", "least_change_taken_as_resolved": "26%"}, "refractive index": {"bar": "missed, with an error in a change of 4.1% among films, against a bar of 3.5% and 19% for predicting no change", "least_change_taken_as_resolved": "7%"}, "dielectric constant κ": {"bar": "missed, with an error in a change of 37% (45% among films), against a bar of 15% and 90% for predicting no change", "least_change_taken_as_resolved": "57%"}, "Tauc gap": {"bar": "missed, with an error in a change of 23%, against a bar of 9% and 39% for predicting no change", "least_change_taken_as_resolved": "26%"}, "mean bond length": {"bar": "missed, with an error in a change of 2.7% among films, against a bar of 2% and 22% for predicting no change", "least_change_taken_as_resolved": "4%"}, "mean coordination number": {"bar": "missed, with an error in a change of 13% (15% among films), against a bar of 10% and 69% for predicting no change", "least_change_taken_as_resolved": "17%"}}}, "atoms_in_the_cell": {"Hf": 15, "O": 66, "Ti": 18}, "density_g_per_cm3": 6.667, "youngs_modulus_gpa": 152.218, "mean_coordination": 6.152, "mean_bond_length_angstrom": 2.034, "formation_energy_ev_per_atom": -3.498, "static_dielectric_constant": 23.11, "refractive_index": 2.272, "tauc_gap_ev": 4.307, "bulk_modulus_gpa": 135.881, "shear_modulus_gpa": 57.953, "electronic_dielectric_constant": 4.926, "hse06_gap_between_levels_at_gamma_ev": 4.261, "failures": [], "structure_from_the_learned_potential": {"cubic_cell_side_angstrom": 10.496, "positions_angstrom": {"Hf": [[0.375, 1.861, 4.932], [9.097, 3.809, 9.041], [8.05, 7.317, 2.954], [3.781, 2.24, 7.238], [1.844, 0.279, 1.983], [3.979, 7.16, 0.663], [8.08, 0.156, 3.144], [0.299, 7.134, 0.625], [1.293, 4.24, 7.06], [1.496, 10.486, 7.533], [4.696, 9.434, 8.41], [4.968, 9.976, 1.92], [8.632, 4.889, 6.052], [1.319, 5.243, 3.385], [0.162, 8.558, 5.036]], "O": [[2.798, 3.684, 8.388], [0.996, 8.405, 6.986], [3.588, 7.716, 5.0], [3.044, 9.092, 1.578], [5.157, 5.304, 4.192], [4.136, 7.301, 8.686], [7.94, 5.734, 4.332], [3.711, 1.171, 1.66], [1.698, 2.104, 6.619], [0.477, 0.01, 5.751], [6.061, 6.798, 0.02], [5.597, 9.343, 6.511], [7.863, 4.197, 0.099], [5.081, 9.043, 0.092], [5.71, 0.621, 8.962], [9.999, 6.585, 5.75], [7.212, 5.588, 2.07], [2.064, 4.398, 5.106], [2.422, 6.001, 7.348], [7.34, 3.516, 5.057], [5.676, 3.01, 0.542], [2.98, 4.115, 2.915], [5.565, 6.637, 6.464], [10.398, 3.963, 2.783], [2.637, 9.217, 8.748], [0.948, 1.306, 0.477], [1.361, 7.085, 4.309], [6.481, 0.885, 1.858], [5.486, 4.83, 8.793], [1.391, 1.617, 3.336], [0.017, 0.122, 8.809], [10.194, 3.649, 5.727], [9.159, 8.959, 3.637], [8.96, 1.353, 4.522], [8.258, 9.837, 10.126], [6.947, 8.917, 2.03], [8.271, 1.866, 9.737], [5.25, 3.142, 3.19], [8.799, 8.664, 6.528], [10.082, 5.218, 7.814], [8.182, 0.757, 7.161], [4.293, 4.143, 6.403], [6.775, 8.727, 8.549], [0.088, 7.48, 9.106], [7.919, 3.226, 2.393], [0.364, 2.986, 8.753], [7.944, 6.49, 7.415], [2.59, 3.418, 0.56], [4.65, 7.585, 2.647], [10.176, 5.12, 0.235], [9.921, 6.407, 2.498], [3.594, 0.119, 6.827], [5.724, 1.76, 6.63], [6.606, 0.583, 4.594], [0.36, 9.262, 0.942], [3.827, 1.98, 5.075], [2.144, 6.671, 2.06], [6.817, 7.997, 4.618], [2.162, 6.861, 10.202], [1.453, 9.423, 3.575], [4.273, 9.96, 3.838], [7.993, 3.529, 7.461], [2.849, 1.226, 8.881], [9.013, 0.945, 1.588], [4.462, 5.17, 0.976], [8.598, 7.469, 0.703]], "Ti": [[9.146, 4.739, 1.727], [2.716, 8.077, 3.36], [7.141, 8.336, 0.076], [7.05, 8.066, 6.652], [9.989, 0.118, 0.06], [3.914, 3.754, 4.546], [1.883, 2.514, 9.716], [7.386, 2.226, 0.942], [7.377, 1.814, 5.899], [7.471, 0.37, 8.748], [4.047, 3.169, 1.599], [4.449, 5.691, 7.566], [6.721, 4.346, 3.498], [4.871, 0.265, 5.327], [6.039, 4.922, 0.021], [9.688, 7.225, 7.468], [5.163, 7.098, 4.535], [2.068, 7.48, 8.442]]}}, "structure_relaxed_by_dft": {"cubic_cell_side_angstrom": 10.46, "positions_angstrom": {"Hf": [[0.391, 1.88, 4.913], [9.054, 3.767, 8.993], [8.032, 7.296, 2.914], [3.785, 2.233, 7.233], [1.844, 0.263, 1.967], [3.958, 7.128, 0.669], [8.05, 0.155, 3.151], [0.309, 7.096, 0.626], [1.281, 4.23, 7.045], [1.493, 0.003, 7.499], [4.667, 9.413, 8.396], [4.96, 9.931, 1.918], [8.587, 4.882, 6.018], [1.301, 5.227, 3.383], [0.159, 8.547, 5.025]], "O": [[2.798, 3.679, 8.374], [1.003, 8.379, 6.967], [3.57, 7.69, 4.996], [3.036, 9.037, 1.565], [5.121, 5.296, 4.174], [4.122, 7.294, 8.641], [7.922, 5.723, 4.283], [3.699, 1.162, 1.638], [1.701, 2.105, 6.599], [0.48, 0.021, 5.718], [6.033, 6.775, 0.017], [5.568, 9.314, 6.489], [7.843, 4.167, 0.093], [5.067, 9.014, 0.085], [5.679, 0.639, 8.934], [9.99, 6.537, 5.739], [7.174, 5.563, 2.035], [2.049, 4.382, 5.096], [2.415, 5.973, 7.334], [7.284, 3.525, 5.032], [5.652, 2.988, 0.535], [2.95, 4.091, 2.907], [5.548, 6.616, 6.441], [10.363, 3.913, 2.78], [2.617, 9.203, 8.75], [0.934, 1.309, 0.483], [1.347, 7.062, 4.293], [6.454, 0.883, 1.869], [5.479, 4.818, 8.773], [1.391, 1.597, 3.313], [0.004, 0.116, 8.772], [10.158, 3.662, 5.692], [9.134, 8.919, 3.626], [8.934, 1.365, 4.51], [8.219, 9.804, 10.115], [6.923, 8.893, 2.03], [8.264, 1.841, 9.698], [5.224, 3.135, 3.177], [8.787, 8.632, 6.486], [10.014, 5.195, 7.793], [8.156, 0.73, 7.125], [4.272, 4.128, 6.384], [6.758, 8.713, 8.521], [0.09, 7.456, 9.08], [7.877, 3.205, 2.386], [0.363, 2.969, 8.696], [7.907, 6.472, 7.377], [2.579, 3.437, 0.555], [4.653, 7.566, 2.638], [10.152, 5.093, 0.232], [9.905, 6.364, 2.489], [3.575, 0.122, 6.817], [5.716, 1.748, 6.606], [6.582, 0.592, 4.575], [0.357, 9.226, 0.94], [3.808, 1.967, 5.059], [2.15, 6.636, 2.05], [6.807, 7.985, 4.605], [2.158, 6.82, 10.165], [1.455, 9.391, 3.562], [4.247, 9.921, 3.822], [7.975, 3.461, 7.396], [2.831, 1.221, 8.864], [8.979, 0.944, 1.59], [4.454, 5.148, 0.998], [8.572, 7.448, 0.717]], "Ti": [[9.126, 4.691, 1.722], [2.702, 8.044, 3.355], [7.108, 8.311, 0.063], [7.025, 8.048, 6.609], [9.956, 0.123, 0.058], [3.89, 3.745, 4.534], [1.873, 2.517, 9.688], [7.363, 2.199, 0.934], [7.373, 1.83, 5.879], [7.439, 0.35, 8.707], [4.026, 3.147, 1.594], [4.434, 5.669, 7.547], [6.682, 4.337, 3.47], [4.852, 0.278, 5.307], [6.029, 4.905, 0.045], [9.66, 7.189, 7.445], [5.147, 7.089, 4.513], [2.065, 7.469, 8.411]]}}, "run_times": ["melt and quench on the learned potential PET-MAD-S 1.6 (with VASP's single points, to correct its pressure), 6 runs (99 to 102 atoms): 3,297 to 8,407 s each on 4 vCPUs (AMD EPYC, Intel Xeon).", "r²SCAN+rVV10 relaxation in VASP, 6 runs (99 to 102 atoms): 673 to 5,756 s each on 16 vCPUs (AMD EPYC, Intel Xeon).", "r²SCAN response to a field in VASP, 4 runs (99 to 102 atoms): 884 to 3,103 s each on 16 vCPUs (AMD EPYC, Intel Xeon).", "r²SCAN+rVV10 force constants in VASP, 4 runs (99 to 102 atoms): 739 to 3,697 s each on 16 vCPUs (AMD EPYC, Intel Xeon).", "r²SCAN+rVV10 elastic constants in VASP, 6 runs (99 to 102 atoms): 1,170 to 3,467 s each on 16 vCPUs (AMD EPYC, Intel Xeon).", "HSE06 levels in VASP, 4 runs (99 to 102 atoms): 191 to 273 s each on 16 vCPUs (AMD EPYC, Intel Xeon).", "r²SCAN optical spectrum in VASP, 4 runs (99 to 102 atoms): 510 to 1,202 s each on 16 vCPUs (AMD EPYC, Intel Xeon)."]}